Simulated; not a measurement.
{"formula": "Eu(BH4)2", "space_group": "Pbcn", "property": "magnetic ordering temperature, exchange couplings and magnons", "method": {"name": "r²SCAN+U (U = 5.4 eV on Eu) linear response, with a classical Monte Carlo", "program": "The DFT code and UppASD 6.0.2", "known_error": "It gave 0.5 to 2.9 times the measured one, and came within a quarter for none."}, "notes": ["The spins are turned slightly, with all the electrons free to relax, and the energy is mapped on E = −Σ J e·e over pairs of unit vectors, so a positive J favours parallel spins.", "The Curie–Weiss temperature is much rougher than an ordering temperature, and can have the wrong sign where couplings compete.", "A coupling's neighbours are the number of such pairs that an atom of its first site has, on average.", "With the same couplings, quantum spins S would have mean-field and Curie–Weiss temperatures (S + 1)/S times as large as these classical ones.", "The model leaves out the spins' dipolar energy, which matters where they order at a few kelvin.", "With a U the couplings and magnons may still be too strong. Classical spins order too low, which can hide that in the temperature.", "The remaining notes are on the crystal's structure and ground state.", "r²SCAN can make the volume of a compound of divalent Eu 5% too small.", "r²SCAN puts europium's filled 4f states too high, so the real gap may be much wider than r²SCAN's.", "r²SCAN can choose the wrong magnetic order, or give one to a crystal that really has none."], "caution": "The crystal's structure or ground state is in some doubt; see the notes after the results.", "values": {"curie_temperature_K": 6.2, "mean_field_temperature_K": 8.1, "curie_weiss_temperature_K": 8.1, "model_keeps_the_order": true, "magnon_bandwidth_meV": 0.94, "spin_wave_stiffness_meV_Å2": 2.7, "exchange_stiffness_pJ_per_m": 0.07, "mean_spins_with_what_they_induce_μB": {"Eu": 7.0}, "chief_couplings": [{"pair": "Eu–Eu", "distance_Å": 4.36, "neighbours": 2, "J_meV": 0.21}, {"pair": "Eu–Eu", "distance_Å": 5.33, "neighbours": 4, "J_meV": 0.17}, {"pair": "Eu–Eu", "distance_Å": 5.42, "neighbours": 4, "J_meV": 0.24}]}, "structure": {"cell": {"a": 6.654, "b": 8.569, "c": 7.368}, "sites": [["Eu", "4c", 0, 0.1362, 0.25], ["B", "8d", 0.2546, 0.4009, 0.0938], ["H", "8d", 0.1662, 0.319, 0.985], ["H", "8d", 0.2843, -0.0372, 0.5622], ["H", "8d", 0.2094, 0.3734, 0.2509], ["H", "8d", 0.0637, 0.1228, 0.5838]], "relaxed_in": "r²SCAN", "starting_structure": "a calculated one from the Materials Project"}, "ground_state": {"method": "r²SCAN", "program": "dft", "energy_above_hull_meV_per_atom": 6, "magnetic_order": "ferromagnetic"}, "notes_on_the_results": {"notes": ["Europium's couplings are weak, so they can be sensitive to the PAW data, to the U, and to the orbitals on which that acts, which here are orthogonalised pseudo-atomic ones.", "In this calculation it is an insulator.", "All of one atom's couplings add up to: Eu +2.08 meV. The model fades them out between 7 and 14 Å, and each sum is of the faded ones, though the chief couplings are given whole.", "In the model this order is stable against every small turn, so no spiral, canting or other order lies lower.", "The magnons are from linear spin-wave theory without anisotropy. Their stiffness is the geometric mean of three principal values that run from 2.3 to 3.2 meV Å².", "The response is on a k-mesh of 54 points, with a smearing of 0.05 eV.", "The remaining notes are on the crystal's structure and ground state.", "The crystal lies 6 meV per atom above another structure of this formula, one built by analogy with a form of CaB₂H₈, in space group C2/c."]}, "run_times": {"this_property": ["r²SCAN+U single point (44 atoms, 36 k-points, spin-polarised, light settings): 11 s on 16 vCPUs (AMD EPYC).", "r²SCAN+U single point with exchange couplings (44 atoms, 54 k-points, spin-polarised): 5.6 min on 8 vCPUs (Intel Xeon).", "UppASD, classical Heisenberg Monte Carlo temperature scan with the model's ground state and spin waves (4 spins and 220 couplings per cell, supercells of some thousands of spins): 94 s on 2 vCPUs (AMD EPYC).", "Together these used 51 vCPU-minutes."]}}